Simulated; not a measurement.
{"formula": "ZrI2", "space_group": "P2_1/m", "property": "electronic permittivity and Born charges", "method": {"name": "HSE06 perturbation theory, with the ions held, on the structure from r²SCAN+rVV10", "program": "dft", "known_error": "In our tests of HSE06 on 19 crystals without moments, the electronic permittivity was typically 2% from the measured one, and at worst 35% too low."}, "notes": ["The structure's stability wasn't tested in HSE06.", "The values leave out spin–orbit coupling."], "caution": "Some of these results are doubtful; see the notes after them.", "values": {"electronic_permittivity": null, "refractive_index": null, "principal_refractive_indices": null, "birefringence": null, "reflectance_below_the_gap": null, "electronic_polarisability_Å3_per_formula_unit": null, "electronic_permittivity_tensor": null, "born_charges_e": null}, "structure": {"cell": {"a": 6.863, "b": 3.75, "c": 15.07, "beta": 95.69}, "sites": [["Zr", "2e", 0.1866, 0.25, 0.497], ["Zr", "2e", 0.6877, 0.25, 0.0034], ["I", "2e", 0.1032, 0.25, 0.1092], ["I", "2e", 0.3877, 0.25, 0.8533], ["I", "2e", 0.5547, 0.25, 0.3908], ["I", "2e", 0.9494, 0.25, 0.6466]], "relaxed_in": "r²SCAN+rVV10", "starting_structure": "a measured one from the Crystallography Open Database"}, "ground_state": {"method": "r²SCAN+rVV10", "program": "dft", "energy_above_hull_meV_per_atom": 0, "magnetic_order": "none"}, "notes_on_the_results": {"notes": ["The numbers that follow are only as calculated, and are too unsure to count as results. The response to a field didn't converge with the k-points of our usual mesh, and no finer one was run.", "Electronic permittivity ε∞, with the ions held: 26.20 along b, and from 4.95 to 7.57 in the plane of a and c, with a mean of 12.91. Well below the gap and above the vibrations, the mean gives a refractive index of 3.593, and the birefringence is 2.893. Light that passes straight through the layers has indices of 2.751 and 5.119, which differ by 2.367.", "Born charges in e, as means over directions: Zr1 +1.63 (principal values +0.84, +1.69 and +2.36), Zr2 +1.68 (principal values +0.89, +1.70 and +2.44), I1 −0.78 (principal values −1.32, −0.67 and −0.36), I2 −0.88 (principal values −1.77, −0.50 and −0.39), I3 −0.77 (principal values −1.31, −0.63 and −0.36), I4 −0.88 (principal values −1.73, −0.52 and −0.39).", "Where the gap without exact exchange is narrow or closed, as it is here, HSE06's electronic permittivity can be far off.", "The remaining notes are on the crystal's structure and ground state.", "In r²SCAN+rVV10, a gap as narrow as this crystal's is often half the real one, or less."]}, "run_times": {"this_property": ["HSE06 single point (12 atoms, 24 k-points): 25 s on 16 vCPUs (AMD EPYC).", "HSE06 DFPT permittivity and Born charges with their ground state (12 atoms, 24 k-points): 15 min on 32 vCPUs (AMD EPYC).", "Together these used 8.1 vCPU-hours."]}}